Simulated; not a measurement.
{"formula": "Ta2TeSe8", "space_group": "I422", "property": "electric field gradients and quadrupole couplings", "method": {"name": "r²SCAN+rVV10", "program": "dft", "known_error": "In our tests on 74 crystals, 83 quadrupole couplings of various elements lay typically 10% from the measured ones, and within 25% four times in five, though small ones can be far off."}, "notes": ["The gradients are for atoms at rest. Vzz is the tensor's principal value of largest size. A coupling is the size of eQVzz/h, for the isotope's tabulated quadrupole moment Q (Stone, IAEA, INDC(NDS)-0833, 2021). A site's number counts its element's sites in the structure's order.", "Spin–orbit coupling is left out, which can move the gradients at and beside Ta and Te. In our tests it moved some heavy elements' by next to nothing, and Bi's in Bi₂Se₃ by over half."], "caution": "Some of these results are doubtful; see the notes after them.", "structure": {"cell": {"a": 9.497, "c": 12.76}, "sites": [["Ta", "4c", 0, 0.5, 0], ["Ta", "4d", 0, 0.5, 0.25], ["Te", "4e", 0, 0, 0.1067], ["Se", "16k", 0.0475, 0.2834, 0.369], ["Se", "16k", 0.1204, 0.3096, 0.8811]], "relaxed_in": "r²SCAN+rVV10", "starting_structure": "a guess, made by putting other elements into another crystal's structure, and relaxing or resizing it with learned potentials"}, "values": {"sites": {"Ta1": {"Vzz_1e21_V_per_m2": 1.81, "asymmetry": 0.42, "Vzz_axis": "at right angles to c", "isotope": "181Ta", "quadrupole_coupling_size_MHz": 139, "highest_NQR_line_MHz": 29.2}, "Ta2": {"Vzz_1e21_V_per_m2": 7.14, "asymmetry": 0.84, "Vzz_axis": "at right angles to c", "isotope": "181Ta", "quadrupole_coupling_size_MHz": 547, "highest_NQR_line_MHz": 108}, "Te": {"Vzz_1e21_V_per_m2": 54.4, "asymmetry": 0.0}, "Se1": {"Vzz_1e21_V_per_m2": 34.9, "asymmetry": 0.03}, "Se2": {"Vzz_1e21_V_per_m2": 43.6, "asymmetry": 0.09}}}, "ground_state": {"method": "r²SCAN+rVV10", "program": "dft", "energy_above_hull_meV_per_atom": 16, "magnetic_order": "none"}, "notes_on_the_results": {"notes": ["By Löwdin's projections, Ta1's d orbitals hold 3.89 electrons, and dxy + dx²−y² − (dxz + dyz)/2 − dz² is +0.08, with z along the axis of Vzz; Ta2's d orbitals hold 3.89 electrons, and dxy + dx²−y² − (dxz + dyz)/2 − dz² is +0.07, with z along the axis of Vzz. These counts move charge from anions to cations, so they compare only between sites with like neighbours, and to about 0.03 electron. A positive imbalance makes Vzz more positive, but uneven p orbitals, which aren't counted, often outweigh it.", "At Te, Se1 and Se2, a coarser mesh of k-points may change the gradient by up to a quarter, or by 0.04 × 10²¹ V/m² where it is small.", "Where the asymmetry is near 1, Vzz's sign and axis say little.", "The remaining notes are on the crystal's structure and ground state.", "The ground state's bands, in r²SCAN+rVV10, touch or overlap only slightly, and that functional can close a real gap."]}, "run_times": {"this_property": ["r²SCAN+rVV10 single point with electric field gradients, 2 runs (22 atoms): 34 s (192 k-points) and 55 s (7×7×7 k-mesh) on 16 vCPUs (AMD EPYC).", "r²SCAN+rVV10 single point (22 atoms, 192 k-points): 53 s on 16 vCPUs (AMD EPYC).", "Together these used 38 vCPU-minutes."]}}